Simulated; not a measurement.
{"formula": "ZrO2", "space_group": "Pca2_1", "property": "point defect", "of": {"defect": "Ce on Zr's site"}, "method": {"name": "HSE06 supercell at one k-point, with the atoms relaxed from where r²SCAN left them after a search in PBEsol, and corrected for its size, with r²SCAN's changes of energy in a larger supercell of 192 atoms", "program": "VASP 6.6.1, with our DFT code for the band gap and the permittivities, and pydefect 0.10.1 for the correction", "known_error": "Levels of a 4f shell weren't checked against measurement, but in r²SCAN Eu's lay 1.1 and 2.9 eV nearer the valence band, in two crystals, than an empirical model of spectra puts them; those tests had no larger supercell and no relaxation in the hybrid. This method failed a later check on impurities of many sorts, though it would have passed without the cases in Ge. It missed 11 of 52 measured levels, and we allowed at most a fifth. With each missed one put at a band edge, it was off by 17% of the gap on average, and a guess of mid-gap by 24%. That leaves out 54 more, which it hadn't settled or hadn't been run for. Of the 33 in hosts other than Ge it missed 2, and was off by 9%, against that guess's 24%."}, "notes": ["Charges from +2 to −4 were calculated, in a supercell of 96 atoms whose images lie 10.6 Å apart. There, at one mean-value k-point, away from Γ, VASP relaxed 63 defect structures with PBEsol, and then, with r²SCAN, the best at each charge that the defect held. A relaxation stops, often at its first step in the second functional, once it is predicted to gain under 4 meV more in the first or 8 meV in the second, and that gain is counted. One that runs out of steps may have up to 50 meV left. The size correction (after Kumagai and Oba) uses a static permittivity of 22 to 28 by axis.", "An electron that might trap itself beside it wasn't sought.", "The remaining notes are on the crystal's structure and ground state.", "The gap in r²SCAN is typically 20 to 30% too narrow, by our tests."], "caution": "Some of these results are doubtful; see the notes after them.", "values": {"stable_charges": null, "transition_levels": null}, "structure": {"cell": {"a": 5.287, "b": 5.073, "c": 5.098}, "sites": [["Zr", "4a", 0.0306, 0.2336, 0], ["O", "4a", 0.1342, 0.4323, 0.3582], ["O", "4a", 0.2294, 0.9637, 0.7512]], "relaxed_in": "r²SCAN", "starting_structure": "a calculated one from the Materials Project"}, "ground_state": {"method": "r²SCAN", "program": "our DFT code", "energy_above_hull_meV_per_atom": 17, "magnetic_order": "none"}, "notes_on_the_results": {"notes": ["VASP then relaxed the perfect cell and five of the defect's structures in HSE06, on the same lattice. The perfect cell's atoms moved by up to 0.02 Å, which gained 0.04 eV, and the defect's structures were given the same moves beforehand. The valence-band top is the perfect cell's highest level, moved by r²SCAN's step from its k-point to the true top. The gap of 5.51 eV is HSE06's by our DFT code on r²SCAN's structure, plus the 0.01 eV by which relaxing widened it at the cell's k-point.", "With r²SCAN, VASP also relaxed the states that are stable or nearly so in a larger supercell, of 192 atoms whose images lie 14.4 Å apart, and corrected them likewise. That changed their energies by +0.01 eV at +2, +0.02 eV at +1, −0.01 eV at 0, −0.02 eV at −1 and −0.03 eV at −2. HSE06 wasn't run in that cell, and its energies at those charges are given the same changes.", "Its levels in HSE06 aren't settled, since not every run finished soundly.", "Counting from the valence-band top, the study from r²SCAN's energies, in HSE06's gap of 5.50 eV on r²SCAN's structure, has (+2/+1) unsettled at 0.19 eV; (+1/0) at 0.56 eV; (0/−1) at 3.68 eV. That study's energy at a charge of +1 isn't plain r²SCAN's, whose self-interaction tends to spread a carrier. The trapped hole's energy is taken from its orbital, as calculated in the same structure without that carrier. Not all of that study's levels are settled.", "These further numbers aren't settled. By HSE06's own states, at +2, +1, 0 and −1, the metastable (+1/0) lies 0.44 eV above the valence-band top, (+2/0) lies 0.51 eV above the valence-band top and (0/−1) lies 2.13 eV below the conduction-band bottom.", "This defect has settled charges or levels only in r²SCAN, so no other functional confirms them.", "Across a series of dopants on Zr's site in this crystal, r²SCAN, HSE06 and DD-RSH-CAM agree on the trend of the levels that all three give as values. Among 12 dopants, 24 pairs of those levels have the same charges and lie at least 5% of the gap apart in some functional, and all three put 24 of these pairs in the same order. That leaves out any level that one of them doesn't settle, on which they may agree less. On whether a dopant can turn positive, negative, both or neither anywhere in the gap, they agree for 9 of the 10 whose stable charges all three give.", "The remaining notes are on the crystal's structure and ground state.", "The crystal lies 17 meV per atom above another structure of this formula, a measured one (COD 2300296) in space group P2_1/c."]}, "run_times": {"this_property": ["Our DFT code, r²SCAN single point (12 atoms, 72 k-points): 4 s on 4 vCPUs (AMD EPYC).", "Our DFT code, HSE06 single point with band energies (12 atoms, 36 k-points, bands at 8 k-points): 55 s on 16 vCPUs (Intel Xeon).", "Our DFT code, r²SCAN single point with band energies (12 atoms, 128 k-points, bands at 4 k-points): 6 s on 4 vCPUs (AMD EPYC).", "Our DFT code, r²SCAN DFPT Γ-point phonons, permittivity and Born charges with their ground state (12 atoms, 72 k-points, further k-points of its own for the field's response): 13 s on 16 vCPUs (AMD EPYC).", "pydefect, finite-size charge corrections, 77 runs: 1 to 7 s each on 4 vCPUs (AMD EPYC), summing to 3.1 min.", "Its runs, timed or not, include those on the perfect crystal, and the semilocal search for the defect's structures."]}}